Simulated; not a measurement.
{"material": "amorphous Si₇₇H₁₂N₁₁ at 2.346 g/cm³", "nominal_atomic_percent": {"H": 12.0, "N": 11.0, "Si": 77.0}, "how_its_cells_were_made": "Learned potentials (NEPs) cooled 6 melts of about 109 atoms (starting temperature 2600 to 3100 K) at 5.7 to 26 K/ps, at the stated density. Of several coolings of each, the amorphous one of lowest energy was annealed by the learned potential PET-MAD. The amorphous ones were 4 from NEP89 and 2 from the NEP fitted to PBEsol. VASP, in r²SCAN+rVV10 without spin, then relaxed each glass's atoms at 0 K. Springs hindered gas molecules from forming while it was hot. The density is an input. So fast a quench leaves far more dangling bonds than a real film has, and the composition may really crystallise or unmix.", "cell": "Number 5 of 6. One cell's values scatter about the glass's.", "atoms_in_the_cell": {"H": 14, "N": 12, "Si": 85}, "structure": {"method": "A learned potential's quench, last relaxed in r²SCAN+rVV10 by our DFT code.", "cubic_cell_side_angstrom": 12.206, "positions_angstrom": {"H": [[6.99, 3.0, 9.91], [4.14, 0.72, 0.09], [4.74, 10.27, 9.19], [3.38, 11.03, 0.83], [12.02, 6.21, 2.65], [6.63, 4.46, 0.22], [6.61, 11.15, 9.79], [3.08, 2.05, 10.43], [7.72, 2.42, 1.52], [5.3, 1.74, 10.46], [11.29, 4.0, 11.17], [5.99, 11.05, 11.76], [3.78, 7.05, 10.09], [5.65, 4.66, 10.36]], "N": [[9.93, 10.31, 4.41], [11.27, 0.61, 4.36], [5.84, 6.87, 0.55], [4.31, 8.91, 11.77], [0.47, 10.2, 4.05], [7.27, 8.37, 7.58], [5.68, 9.67, 1.76], [7.41, 12.0, 1.46], [6.3, 7.52, 10.12], [6.39, 5.69, 8.03], [3.39, 9.58, 3.47], [4.27, 9.37, 9.12]], "Si": [[3.02, 0.66, 3.74], [5.68, 6.55, 4.62], [8.35, 8.9, 0.04], [9.94, 9.93, 2.69], [10.03, 7.6, 4.52], [1.59, 6.91, 5.62], [9.07, 2.75, 7.8], [7.21, 7.08, 8.72], [3.69, 0.86, 7.61], [7.34, 0.25, 5.43], [3.12, 8.08, 2.57], [8.34, 10.28, 5.21], [5.02, 1.86, 11.92], [0.64, 6.86, 11.94], [7.29, 1.2, 7.61], [11.36, 7.85, 10.33], [2.64, 2.6, 2.19], [10.34, 11.9, 11.96], [8.73, 5.23, 11.2], [9.43, 7.79, 1.88], [12.09, 1.84, 5.37], [8.58, 4.03, 5.9], [1.73, 3.93, 7.71], [0.7, 2.08, 0.89], [2.45, 0.98, 9.59], [0.35, 12.01, 0.4], [10.03, 1.28, 3.24], [10.1, 5.26, 4.59], [10.52, 5.98, 7.22], [1.43, 8.64, 1.04], [9.46, 10.66, 8.82], [2.21, 1.41, 5.78], [11.13, 2.97, 2.1], [0.26, 5.1, 6.38], [2.52, 10.46, 6.61], [2.1, 4.97, 11.28], [3.83, 8.78, 7.53], [5.26, 4.65, 8.92], [4.92, 8.26, 1.06], [6.06, 2.64, 3.6], [6.59, 8.77, 4.5], [5.62, 5.19, 1.05], [0.42, 3.33, 11.07], [8.62, 5.64, 2.72], [2.26, 7.14, 7.85], [3.26, 6.35, 4.08], [2.96, 5.28, 9.08], [12.03, 3.92, 4.2], [8.2, 2.18, 4.42], [3.8, 3.8, 0.47], [0.01, 8.42, 4.75], [11.24, 11.53, 7.47], [6.74, 10.56, 0.74], [9.56, 6.47, 9.39], [1.66, 11.3, 10.65], [8.47, 3.23, 10.02], [0.36, 8.38, 8.44], [7.16, 1.35, 0.64], [0.02, 10.21, 2.14], [8.71, 1.17, 11.08], [0.64, 2.31, 8.97], [4.7, 8.19, 10.27], [2.12, 4.3, 3.72], [7.12, 7.05, 11.58], [11.29, 11.2, 5.0], [8.77, 9.22, 7.24], [2.26, 10.64, 4.29], [5.93, 9.07, 6.66], [6.45, 4.94, 3.14], [7.73, 12.06, 9.41], [5.11, 10.08, 3.37], [6.54, 5.23, 6.32], [0.97, 10.61, 8.43], [11.14, 1.67, 7.52], [4.78, 11.3, 6.53], [5.34, 2.5, 7.85], [2.96, 9.98, 12.05], [11.28, 6.39, 1.36], [9.14, 11.85, 1.77], [5.21, 12.2, 4.34], [5.27, 3.38, 5.72], [10.08, 9.77, 10.91], [2.98, 3.59, 5.75], [10.87, 8.24, 6.8], [9.85, 4.62, 1.03]]}}, "density": {"method": "It's an input.", "g_per_cm3": 2.35}, "pressure": {"method": "The static pressure at that density, in r²SCAN+rVV10 by our DFT code.", "known_error": "It was within 1.5 GPa of VASP's in 19 films. It depends on the quench, and isn't a prediction of a deposited film's stress.", "gpa": 0.8}, "thermal_conductivity": {"method": "Calculated by the harmonic theory of Allen and Feldman, in r²SCAN+rVV10 without spin, by our plane-wave PAW DFT code. That relaxed the cell's atoms again at its volume, to 0.003 eV/Å, and found its force constants by perturbation theory, at 500 eV and the k-point (¼, ¼, ¼). They were interpolated to 4×4×4 wavevectors. The long-ranged forces of the Born charges are left out in this cell, where the filled and empty levels at that k-point, which may be a defect's, lie within 0.5 eV, and the levels there are smeared by 0.05 eV. A mode's diffusivity sums its couplings to the others by the heat flux, and we gave that sum's delta function a Gaussian's standard deviation of 1.2 meV, which is four spacings of the lower half of the modes. The modes have Bose–Einstein statistics, and the structure is frozen at every temperature. Anharmonicity, the long free paths of sound waves, any electrons' heat and a film's interfaces are left out.", "known_error": "It failed its check, and can read far too low. For 17 films of silicon nitride, silicon and carbon at room temperature, it gave a median 0.7 of the measured value, and 0.4 to 1.0 for eight in ten. It told them apart no better than one constant does. Hydrogenated silicon came out at a third of the measured value, and a bulk diamond-like carbon at under a tenth. Three carbon films read 0.8 to 1.5 at room temperature, and 0.4 to 0.9 at 100 K.", "cautions": ["Some of these results are doubtful; see the notes after them."], "at_300_k_w_per_m_k": 0.693, "along_x_y_and_z_at_300_k_w_per_m_k": [0.71, 0.68, 0.687], "by_temperature_w_per_m_k": {"100 K": 0.409, "150 K": 0.541, "200 K": 0.617, "250 K": 0.663, "300 K": 0.693, "400 K": 0.725, "500 K": 0.742, "600 K": 0.751}, "notes_on_the_results": {"cautions": ["In this cell, halving or doubling the Gaussian changes the value at 100 K by 15%."]}}, "run_times": ["r²SCAN+rVV10 relaxation, perturbation theory and Allen–Feldman sums in our DFT code (111 atoms): 1,587 s on 16 vCPUs (AMD EPYC)."]}